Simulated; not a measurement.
{"film": "amorphous In–Zn oxide (In:Zn = 5:1)", "defect": "one added H", "method": "Plane-wave PAW DFT in VASP 6.6.1, with the potentials In_d, Ga_d_GW, Zn, O and H, at 450 eV, in a periodic amorphous cell of about 72 metal atoms, made self-consistent at the one k-point (¼, ¼, ¼). Each run begins with a rough one in PBEsol, which in a charged cell gives a BRMIX warning, as it starts from neutral atoms. Every run is a single point at a structure that r²SCAN relaxed in our DFT code, in a cell that a learned potential had quenched. A defect's structure is a minimum from a search about one site. It needn't be the lowest there, nor its charge the stable one. The cell has one defect for about 100 O, and a uniform background cancels any charge. Its O are matched to the perfect film's by the least movement, which also names any vacant site, and a distance from the defect is from the nearest of that site and its H. r²SCAN and LAK are meta-GGAs, and HSE06 is a screened hybrid. A quadrupole coupling, as NMR sees it, is C_Q = eQV_zz/h, where V_zz is the largest principal value in size of the electric field gradient at the nucleus, with the atoms at rest and no spin. η is that tensor's asymmetry, from 0 to 1, and near 1 the sign of C_Q means little. Q is 2.85783 for ²H, −25.58 for ¹⁷O, 772 for ¹¹⁵In, 107 for ⁷¹Ga and 122 for ⁶⁷Zn, in mb (Pyykkö, Mol. Phys. 116, 1328, 2018), the last good to 8%. The cores are frozen, so their polarisation is left out. The atoms described are any H, any hydroxyl's O, the nearest metal to any H on metal and, where electrons are trapped, the nearby metal or pair of metals whose spheres gain most s electrons in r²SCAN. Beside an H, those must also match the metals that hold the electrons in our DFT code. If that leaves no O or no metal, the most changed one is added, which is that within 4 Å whose 1s level the defect moves most, up or down. In, Ga and Zn count as bonded to O within 2.65, 2.35 and 2.5 Å, and to H within 2.45, 2.2 and 2.25, and H to O within 1.3.", "film's_making": "The film is modelled by 7 cubic, periodic and stoichiometric cells of 174 atoms, with no surface and no hydrogen of their own. A learned potential cooled each from a melt, at 30 K/ps from 1,900 to 700 K, at no pressure. Most compositions were cooled more slowly, but those like this one then tend to crystallise. 1 more of this film's cells was dropped for beginning to crystallise. r²SCAN relaxed the cells to zero pressure, though a cube keeps a shear stress of about 1 GPa, and aged them: it put a vacancy (neutral, and +2) or a proton at each O, or a hydride beside each metal atom, relaxed, undid that and relaxed again, and kept any form that was over 0.04 eV lower with no O–O or metal–metal bond. A wider search can still find lower ones. A sputtered or ALD film isn't made so, and its structure may differ.", "known_errors": "Against PySCF's r²SCAN with all electrons in 11 small molecules, the gradients at In, Ga and Zn were on average 10 to 12% too small with the usual potentials, and 2 to 4% with semicore ones, which free the next s and p shells. With either they were about 4% too small at O, and 3% too large at H. In four cells of amorphous InGaZnO₄, semicore potentials raised In's by 10%, Ga's by 9% and Zn's by 4%. No value here is corrected for that. In five defects' cells with the usual potentials, a cutoff of 600 eV or four k-points moved an element's in r²SCAN by under 1% on average. No larger cell was tried, and no second code has repeated a film.", "lab_check": "Against seven measured couplings of Zn, Ga and O in crystalline oxides and hydroxides, r²SCAN's median miss was 20%, which misses our bar of 15%, LAK's 20% and HSE06's 18%. r²SCAN's were 20 to 26% too small at three Ga, 43% at the one Zn, and up to 17% too large at three O. With semicore potentials, which we tried afterwards, its median miss was 18%. We found none at In or H, or in a film.", "series": "Quadrupole couplings: added H atoms in amorphous In–Zn oxide (In:Zn = 5:1)", "cell": {"name": "cell 7, site 123", "atoms_with_no_defect": "In60 Zn12 O102", "side_Å": 13.26, "film's_density_g/cm³": 6.63}, "charge": "−1", "hydrogen_is": "H on metal", "atoms_within_4_Å_of_the_defect_or_described_below,_by_their_numbers_in_this_cell,_xyz_in_Å": "H 174: 0.00 0.00 0.00; In 33: -0.42 -0.73 -1.55; Zn 66: 0.20 0.21 1.83; O 113: 1.80 1.18 0.71; O 76: -1.09 -1.31 1.80; O 109: -2.41 0.00 -1.17; O 125: 1.70 0.76 -2.01; O 79: 1.82 -2.10 0.21; In 27: 2.74 -0.31 -0.50; Zn 69: 0.00 -2.78 0.92; In 2: 1.15 2.53 -0.94; O 163: -0.91 -2.72 -0.76; O 144: -0.55 2.08 2.12; In 11: -3.04 -0.41 0.70; O 159: -0.92 2.79 -1.17; Zn 62: -1.64 2.78 0.62; O 108: -1.12 0.23 -3.36; O 170: 0.59 -2.01 -2.87; O 139: 1.44 0.55 3.41; In 31: -2.48 1.83 -2.26; In 53: 1.78 2.49 2.35; O 94: -3.21 1.71 1.33", "about_this_form": ["This form came from a search for H on metal, which usually isn't the lowest at this charge: in r²SCAN a hydroxyl beside a metal–metal bond is often lower."], "nuclei": [{"nucleus": "²H of atom 174", "is": "an H on metal", "neighbours_(and_how_many_O_each_metal_has)": "In at 1.77 Å (5 O), Zn at 1.85 Å (4 O); nearest O at 2.27 and 2.48 Å", "C_Q_MHz": {"r²SCAN": 0.073, "LAK": 0.075, "HSE06": 0.075}, "η": {"r²SCAN": 0.04, "LAK": 0.04, "HSE06": 0.02}}, {"nucleus": "¹⁷O of atom 109", "is": "the most changed O within 4 Å", "neighbours_(and_how_many_O_each_metal_has)": "In at 2.01 Å (6 O), In at 2.12 Å (6 O), In at 2.16 Å (5 O)", "from_the_defect_Å": 2.68, "in_the_perfect_film": "In at 2.04 Å (6 O), In at 2.12 Å (5 O), In at 2.18 Å (6 O), Zn at 2.49 Å (5 O)", "moved_from_there_Å": 1.02, "in_the_perfect_film_in_r²SCAN": {"C_Q_MHz": 3.18, "η": 0.26}, "C_Q_MHz": {"r²SCAN": 3.1, "LAK": 2.84, "HSE06": 3.31}, "η": {"r²SCAN": 0.59, "LAK": 0.57, "HSE06": 0.62}}, {"nucleus": "¹¹⁵In of atom 33", "is": "the nearest metal to an H on metal", "neighbours": "O at 2.10, 2.16, 2.17, 2.19 and 2.63 Å; H at 1.77 Å; nearest metal Zn at 3.24 Å", "from_the_defect_Å": 1.77, "in_the_perfect_film": "O at 2.10, 2.11, 2.12, 2.13 and 2.14 Å; nearest metal In at 3.25 Å", "moved_from_there_Å": 0.13, "in_the_perfect_film_in_r²SCAN": {"C_Q_MHz": 280, "η": 0.16}, "C_Q_MHz": {"r²SCAN": -270, "LAK": -271, "HSE06": -280}, "η": {"r²SCAN": 0.68, "LAK": 0.67, "HSE06": 0.68}}], "other_atoms_within_4_Å": {"columns": "the atom (and its neighbours), its distance from the defect in Å, C_Q in MHz in the perfect film in r²SCAN, the same here in r²SCAN, LAK and HSE06, and η here in r²SCAN", "rows": ["Zn 66 (4 O and 1 H, was 4 O) 1.85 -20.0 -14.8 -15.2 -15.6 0.62", "O 113 (In3Zn) 2.27 1.82 -2.79 2.62 -3.03 1.00", "O 76 (In2Zn2) 2.48 -2.90 2.54 2.42 2.67 0.89", "O 125 (In4, was In3) 2.74 2.64 1.18 1.13 1.30 0.80", "O 79 (In3Zn) 2.79 -1.78 2.09 1.99 2.19 0.94", "In 27 (5 O) 2.81 164 103 102 110 0.35", "Zn 69 (4 O) 2.93 23.2 22.6 23.0 -23.3 0.97", "In 2 (6 O) 2.94 187 201 200 211 0.42", "O 163 (In2Zn) 2.96 5.62 4.87 4.61 5.07 0.38", "O 144 (In2Zn2) 3.02 2.27 -2.46 -2.32 -2.68 0.65", "In 11 (6 O) 3.15 -292 -350 -349 -368 0.80", "O 159 (In2Zn, was In3Zn) 3.16 2.83 3.55 3.26 3.74 0.84", "Zn 62 (4 O, was 5 O) 3.29 -16.7 -16.6 -16.9 -17.3 0.50", "O 108 (In4) 3.55 2.81 3.15 2.94 3.29 0.61", "O 170 (In4) 3.55 0.81 1.06 0.95 1.11 0.35", "O 139 (In3Zn) 3.74 -1.96 -1.79 -1.61 -1.95 0.27", "In 31 (6 O) 3.82 -165 157 157 166 0.98", "In 53 (6 O) 3.86 221 -228 -227 -241 0.87", "O 94 (In3Zn) 3.87 1.55 1.62 1.53 1.70 0.52"]}, "run_times": ["r²SCAN ground state, with core levels and field gradients, in VASP, 2 runs (174 to 175 atoms): 468 to 520 s each on 16 vCPUs (Intel Xeon).", "LAK ground state, with core levels and field gradients, in VASP (175 atoms): 568 s on 16 vCPUs (AMD EPYC).", "HSE06 ground state, with core levels and field gradients, in VASP (175 atoms): 2,318 s on 16 vCPUs (Intel Xeon)."]}